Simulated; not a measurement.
{"title": "Dissociative adsorption, on bare α-Al₂O₃(0001): GaMe₃ dissociates at its bond to Me", "sort": "dissociative adsorption", "process": "Steps of this sort occur in chemical vapour and atomic layer deposition. These molecules and this surface are one of many combinations that were calculated for comparison, and need not be a working process.", "equation": "GaMe₃ → GaMe₂* + Me*", "notation": "A star marks what is bound to the surface. Me is methyl.", "surface": "bare α-Al₂O₃(0001)", "molecules": ["GaMe₃, trimethylgallium (TMGa)"], "series": [{"series": "on several surfaces: GaMe₃ dissociates at its bond to Me", "what_changes": "the surface", "here": "bare α-Al₂O₃(0001)"}, {"series": "on bare α-Al₂O₃(0001): MMe₃ dissociates at its bond to Me", "what_changes": "the central atom M", "here": "Ga"}, {"series": "on bare α-Al₂O₃(0001): GaL₃ dissociates at its bond to L", "what_changes": "the ligand L", "here": "Me"}], "method": {"slab": "The slab was cut from the bulk crystal, with 4 Al–O₃–Al layers, of which the lowest is held. Its back is bare and relaxed. The cell has r²SCAN+rVV10's own lattice constants. For this record DFT relaxed all but the 35 held atoms of the slab's 140 (Al₅₆O₈₄), in a periodic cell of 12.58 by 12.58 Å at 120° (1.37 nm²) that is 25 Å high. Any DFT that went into making the slab beforehand, as for its lattice constants, was done in our DFT code, another plane-wave PAW code.", "dft": "Plane-wave PAW DFT in VASP 6.6.1, with a cutoff of 500 eV, the Γ point alone, Gaussian smearing of 0.01 eV and a dipole correction. Each gas is one molecule in a box, at the same cutoff. The PAW datasets are VASP's Al, C_GW_new, Ga_d, H_GW and O_GW_new, whose projectors are applied in real space on slabs. Structures were converged on r²SCAN+rVV10's own forces, to 0.03 eV/Å unless a doubt says otherwise, by our optimiser, in which a learned potential only chooses the next point. Each energy is then a single point from a fresh start, with its total moment held at a whole number. Where a closed shell on a slab had orbitals that polarise easily, or a narrow gap, a start with opposed moments was tried too, and a triplet if that won, if the gap was narrow or, in r²SCAN+rVV10, if one atom had filled and empty levels close together. A molecule with a small gap was tried at other total moments. Other methods began from r²SCAN+rVV10's moments, and on a slab kept an open shell's total. The lowest state is given, and that search can miss a lower one. The values in HSE06-D3(BJ), rev-vdW-DF2 and RPBE are such single points on r²SCAN+rVV10's structures, and not those methods' own minima or saddles. RPBE has no dispersion term, so can put a state that dispersion binds, as it does a large adsorbed molecule, far too high. Short launches in RPBE start each run, seed its spins, and print the charges of r²SCAN+rVV10's orbitals, which they then hold still. Their energies and forces, of which VASP can warn, aren't used.", "search": "Paths were searched with the potential PET-MAD (PET-MAD-S 1.6, learned from r²SCAN without spin), with D3(BJ) added. From 6 choices of reacting atoms it relaxed 160 poses with the bonds half made, tried to climb from 32 of them to saddles, and drove the bonds from 20 other starts, and found 15 paths, repeats included. The choices were of these sorts: with the molecule's Ga brought to an O atom bonded to three Al, and its C to an Al atom bonded to three O, across the bond between those; with the molecule's Ga brought to an O atom bonded to three Al, and its C to an Al atom bonded to three O. A second learned potential made 143 further searches for saddles and relaxed 200 poses of the adsorbed gas. One of the lowest paths was then tried in DFT. A lower path, or another reaction altogether, may exist. Any barrier between the gas and the path's start wasn't searched for in DFT.", "zero_point_terms": "They are harmonic, from the vibrations of 19 atoms at and around the reacting bonds, with all the others held. Each is for r²SCAN+rVV10's own states, and needn't suit a method whose value is between others. DFT's are from central differences of 0.03 Å, which soften the turning of an X–H, so that a free H₂'s or HF's reads up to about 200i cm⁻¹. "}, "known_errors": ["This sort of step missed our check against measurements. Against 2 measured activation energies of water's and methanol's sticking on Si(001), with zero-point terms added, r²SCAN+rVV10 was off by 0.45 eV on average (123% of their mean size), and too low in each. On the same structures the error was 0.27 eV (74%) in HSE06-D3(BJ), 0.33 eV (92%) in rev-vdW-DF2, 0.15 eV (40%) in RPBE. An apparent activation energy of sticking is only a rough measure of the saddle's energy from the gas. No precursor was checked. These checks, and any counts of repeated searches, are from calculations in our DFT code, another code. On our DFT code's structures for 81 cases, VASP's barriers and energies differed from that code's by a mean 0.016 eV in r²SCAN+rVV10 (1.4% of their mean size), by 0.009 eV or less in HSE06-D3(BJ) and RPBE (under 1%), and by 0.031 eV in rev-vdW-DF2 (3%). In the 38 quickest of 64 cases that were repeated whole, r²SCAN+rVV10's values differed by a median 0.013 eV (1%). But three of those searches ended with another path or site, and had values up to fourfold, or 1.5 eV, apart.", "In 97 random steps of this kind, searched with one potential, a second search with twice the tries found a path more than 0.1 eV lower, or one with no barrier, in 16, where barriers averaged 0.9 eV. Three slower ones hadn't ended, and neither search can find a mechanism that wasn't among its routes.", "In our DFT code, a finer k-mesh moved barriers and reaction energies by under 0.01 eV on average (under 1%), and by 0.17 eV at most.", "Energies are electronic ones, extrapolated to no smearing, with no zero-point, thermal or entropy terms and no spin–orbit coupling. They hold for this slab and coverage, and the slab's size wasn't varied for this case."], "reacting_bonds": {"site_and_mechanism": "with the molecule's Ga brought to an O atom bonded to three Al, and its C to an Al atom bonded to three O, across the bond between those", "bonds_to_form": ["Ga141–O125", "C146–Al138"], "bonds_to_break": ["Ga141–C146"], "bonds_free_to_break_or_stay": ["O125–Al138"]}, "outcome": "No barrier was found along this path. DFT followed it downhill to the reacted state. It starts 0.32 eV below the reactants apart, with the gas's nearest atom 3.2 Å from one of the surface's. The gas can also stay whole, as the adsorbed complex, and the barrier from that is unknown.", "values": [{"quantity": "barrier from the path's start to its end", "definition": "No saddle was found, in r²SCAN+rVV10. The other methods didn't test that.", "eV": {"r²SCAN+rVV10": 0.0}}, {"quantity": "adsorption energy", "definition": "The energy of the adsorbed complex less that of the reactants apart. It's negative where the gas binds, before it reacts. Only places near the reacting sites were searched.", "eV": {"r²SCAN+rVV10": -1.83, "HSE06-D3(BJ)": -1.84, "rev-vdW-DF2": -1.56, "RPBE": -0.29}, "agreement": "The slab's 3 methods with dispersion agree on the sign, and span 0.28 eV, or 15% of r²SCAN+rVV10's value. RPBE, without dispersion, has the same sign as r²SCAN+rVV10.", "zero_point_term_to_add_eV": {"r²SCAN+rVV10": 0.07}}, {"quantity": "reaction energy", "definition": "The energy of the path's end less that of the reactants apart. It's negative where the step releases energy. The product is the minimum in which this path ends, and may not be the lowest.", "eV": {"r²SCAN+rVV10": -2.41, "HSE06-D3(BJ)": -2.48, "rev-vdW-DF2": -2.12, "RPBE": -0.88}, "agreement": "The slab's 3 methods with dispersion agree on the sign, and span 0.36 eV, or 15% of r²SCAN+rVV10's value. RPBE, without dispersion, has the same sign as r²SCAN+rVV10.", "zero_point_term_to_add_eV": {"r²SCAN+rVV10": 0.06}}], "notes": ["A separate search over sites and conformers found no product of this equation alone that lies more than 0.05 eV below this path's.", "HSE06-D3(BJ)'s exact exchange is on VASP's coarser grid (PRECFOCK = Fast). "], "states": {"about": "All of these are r²SCAN+rVV10's, unless a key names another method. An atom's number is its place in the cell, and a bonded neighbour is any atom within about 1.3 times the sum of the covalent radii, which at a saddle can be a mere contact. Energies count from the surface before the step, with any arriving gas far away. A slab's gap and edges are those of the whole thin slab at its k-points, surface states and underside included, so they aren't the material's own. Where a molecule has no bound empty level, its LUMO is a state of its box. The dipole is the whole cell's, and is positive where its positive end is on top. Bader's charges are from VASP's smooth valence density, in basins that critic2 found, and in tests lay up to 0.23 e from those of our DFT code (about 6% of Si's, and 10% of H's). ", "in_order": [{"state": "the surface before the step", "is": "a minimum", "lengths_Å": {"O125–Al138": 1.69}, "bonded_neighbours_Å": {"O125": "Al138 1.69, Al111 1.80, Al104 1.89", "Al138": "O129 1.69, O117 1.69, O125 1.69, Al75 3.17"}, "bader_charges_e": {"O125": -1.64, "Al138": 2.45}, "gap_eV": {"r²SCAN+rVV10": 5.36, "HSE06-D3(BJ)": 6.16}, "band_edges_from_the_vacuum_eV": {"r²SCAN+rVV10": {"highest_filled": -6.7, "lowest_empty": -1.34}, "HSE06-D3(BJ)": {"highest_filled": -7.44, "lowest_empty": -1.28}}, "dipole_e_Å": -0.02}, {"state": "the arriving gas", "is": "a molecule of GaC₃H₉", "lengths_Å": {"Ga141–C146": 1.96}, "bonded_neighbours_Å": {"Ga141": "C142 1.96, C150 1.96, C146 1.96", "C146": "H148 1.09, H149 1.09, H147 1.10, Ga141 1.96"}, "bader_charges_e": {"Ga141": 1.25, "C146": -0.36}, "homo_lumo_gap_eV": {"r²SCAN+rVV10": 5.4, "HSE06-D3(BJ)": 6.14}}, {"state": "the adsorbed complex", "is": "a minimum off the path, the lowest that was found with the gas whole, which may lie at another site", "energy_eV": -1.83, "lengths_Å": {"Ga141–C146": 1.99, "C150–Al138": 2.1, "Ga141–O125": 2.01}, "bonded_neighbours_Å": {"O125": "Al138 1.78, Al111 1.84, Al104 2.04, Ga141 2.01", "Al138": "O117 1.71, O129 1.72, O125 1.78, C150 2.10", "Ga141": "C142 1.98, C146 1.99, C150 2.21, O125 2.01, Al139 3.14", "C146": "H148 1.09, H149 1.10, H147 1.11, Ga141 1.99", "C150": "H153 1.09, H151 1.10, H152 1.11, Al138 2.10, Ga141 2.21"}, "bader_charges_e": {"O125": -1.59, "Al138": 2.46, "Ga141": 1.43, "C146": -0.44, "C150": -0.73, "sum over the atoms from the gas": -0.07}, "gap_eV": {"r²SCAN+rVV10": 5.22, "HSE06-D3(BJ)": 6.02}, "dipole_e_Å": 0.32, "other_bonds_since_the_reactants": "Al138–C150 and Al139–Ga141 formed"}, {"state": "the path's start", "is": "no minimum, but the point from which DFT's free relaxation began, as the potential's search placed it", "energy_eV": -0.32, "lengths_Å": {"Ga141–O125": 4.02, "C146–Al138": 3.95, "Ga141–C146": 1.97, "O125–Al138": 1.69}}, {"state": "the path's end", "is": "a minimum", "energy_eV": -2.41, "lengths_Å": {"Ga141–O125": 2.05, "C146–Al138": 1.96, "Ga141–C146": 3.19, "O125–Al138": 1.85}, "bonded_neighbours_Å": {"O125": "Al138 1.85, Al111 1.86, Al104 2.00, Ga141 2.05", "Al138": "O117 1.75, O129 1.75, O125 1.85, C146 1.96", "Ga141": "C142 1.95, C150 2.02, O118 1.99, O125 2.05", "C146": "H147 1.10, H148 1.10, H149 1.10, Al138 1.96"}, "bader_charges_e": {"O125": -1.6, "Al138": 2.43, "Ga141": 1.52, "C146": -0.63, "sum over the atoms from the gas": -0.08}, "gap_eV": {"r²SCAN+rVV10": 4.68, "HSE06-D3(BJ)": 5.4}, "dipole_e_Å": -0.27, "other_bonds_since_the_reactants": "O83–Al139, O90–Al139, O98–Al139, O118–Ga141 and Al134–C150 formed"}]}, "structures": {"about": "Positions in Å of the reacting groups and the atoms that hold them, with the vacuum along +z. The slab is periodic in its plane, so two bonded atoms may be printed a cell apart. The minima and saddles are r²SCAN+rVV10's.", "the path's start": "Al104 10.78 2.07 11.48; Al111 8.09 1.55 11.76; O117 11.46 -1.11 12.62; O118 10.56 3.56 12.62; O125 9.61 1.14 12.64; O129 8.58 -1.59 12.62; Al134 13.48 2.59 12.74; Al138 9.88 -0.53 12.77; Ga141 9.61 1.01 16.65; C142 7.68 1.19 16.30; H143 7.48 2.00 15.59; H144 7.19 1.45 17.25; H145 7.24 0.27 15.93; C146 10.46 -0.77 16.67; H147 10.70 -0.99 17.71; H148 11.40 -0.80 16.13; H149 9.81 -1.58 16.31; C150 10.68 2.54 17.25; H151 11.57 2.67 16.62; H152 10.12 3.48 17.25; H153 11.03 2.35 18.27", "the path's end": "Al104 10.83 2.04 11.34; Al111 8.11 1.53 11.81; O117 11.39 -1.07 12.55; O118 10.50 3.54 12.62; O125 9.68 1.15 12.72; O129 8.62 -1.54 12.57; Al134 13.45 2.58 13.00; Al138 9.89 -0.59 13.32; Ga141 10.30 2.39 14.23; C142 8.78 2.81 15.37; H143 8.47 3.85 15.23; H144 9.05 2.65 16.42; H145 7.94 2.18 15.12; C146 9.88 -0.59 15.28; H147 8.89 -0.37 15.70; H148 10.60 0.04 15.81; H149 10.13 -1.62 15.58; C150 12.14 2.36 15.07; H151 12.69 1.43 14.89; H152 12.70 3.28 14.76; H153 12.12 2.49 16.16"}, "run_times": ["search for the step's paths with the learned potential PET-MAD and D3(BJ) (153 atoms): 5,427 s on 16 vCPUs (AMD EPYC).", "first guesses at the step's saddles with the learned potential PET-MAD and D3(BJ) (153 atoms): 729 s on 16 vCPUs (AMD EPYC).", "searches for saddles and their ends with a learned potential, and not DFT, 3 runs (153 atoms): 31 to 107 s each on one shared H100.", "turning groups about their bonds, with no energies: 5 s on 4 vCPUs (AMD EPYC).", "relaxations with a learned potential, and not DFT, 2 runs (153 atoms): 34 to 64 s each on one shared H100.", "checks of the proposed structures with the learned potential PET-MAD and D3(BJ), 2 runs (153 atoms): 27 to 291 s each on 8 vCPUs (AMD EPYC, Intel Xeon).", "r²SCAN+rVV10 relaxation in VASP, with the learned potential PET-MAD choosing the steps, 6 runs (140 to 153 atoms): 497 to 3,112 s each on 32 vCPUs (AMD EPYC, Intel Xeon).", "r²SCAN+rVV10 single point in VASP, after a rough start in RPBE, 8 runs (140 to 153 atoms): 310 to 826 s each on 32 vCPUs (AMD EPYC, Intel Xeon).", "r²SCAN+rVV10 relaxation of a molecule in VASP, with the learned potential PET-MAD choosing the steps (13 atoms): 440 s on 8 vCPUs (AMD EPYC).", "r²SCAN+rVV10 single point of a molecule in VASP, after a rough start in RPBE (13 atoms): 241 s on 8 vCPUs (AMD EPYC).", "r²SCAN+rVV10 search for saddles and their ends in VASP, with the learned potential PET-MAD choosing the steps (153 atoms): 2,980 s on 32 vCPUs (Intel Xeon).", "search for the lowest product with the learned potential PET-MAD and D3(BJ) (153 atoms): 378 s on 16 vCPUs (Intel Xeon).", "rev-vdW-DF2 single point of a molecule in VASP, after a rough start in RPBE (13 atoms): 92 s on 8 vCPUs (AMD EPYC).", "RPBE single point of a molecule in VASP, after a rough start in RPBE (13 atoms): 66 s on 8 vCPUs (Intel Xeon).", "HSE06-D3(BJ) single point of a molecule in VASP, after a rough start in RPBE (13 atoms): 95 s on 8 vCPUs (Intel Xeon).", "rev-vdW-DF2 single point in VASP, after a rough start in RPBE, 3 runs (140 to 153 atoms): 408 to 423 s each on 16 vCPUs (AMD EPYC, Intel Xeon).", "RPBE single point in VASP, after a rough start in RPBE, 3 runs (140 to 153 atoms): 301 to 326 s each on 16 vCPUs (AMD EPYC, Intel Xeon).", "HSE06-D3(BJ) single point in VASP, after a rough start in RPBE, 3 runs (140 to 153 atoms): 508 to 816 s each on 32 vCPUs (AMD EPYC).", "r²SCAN+rVV10 force constants by finite differences in VASP, 3 runs (140 to 153 atoms): 4,856 to 11,014 s each on 32 vCPUs (AMD EPYC, Intel Xeon).", "r²SCAN+rVV10 force constants by finite differences in VASP (13 atoms): 6,270 s on 8 vCPUs (Intel Xeon)."]}